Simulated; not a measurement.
{"formula": "Ti4Ni15Zn", "space_group": "P4/mmm", "property": "electric field gradients and quadrupole couplings", "method": {"name": "r²SCAN", "program": "our DFT code", "known_error": "In our tests on 74 crystals, none a known magnet or with a U, 83 quadrupole couplings lay typically 10% from the measured ones, but small ones can be far off, and in four salts with nearly degenerate d orbitals Fe's Mössbauer splittings were mostly 1.6 to 3 times too large."}, "notes": ["The gradients are for atoms at rest. Vzz is the tensor's principal value of largest size. A coupling is the size of eQVzz/h, for the isotope's tabulated quadrupole moment Q (Stone, IAEA, INDC(NDS)-0833, 2021). A site's number counts its element's sites in the structure's order.", "The gradients are those of the magnetic state, whose order, uneven filling of the orbitals or slight distortion can give a site a gradient or an asymmetry that the structure's symmetry forbids. Where it makes a site's atoms differ, the largest is given. An NQR line leaves out the hyperfine field of that order, which would split it.", "The remaining notes are on the crystal's structure and ground state.", "r²SCAN can give a metal moments that are too large, or that the real one lacks, and can choose the wrong order."], "caution": "Some of these results are doubtful; see the notes after them.", "values": {"sites": {"Ti1": {"Vzz_1e21_V_per_m2": 0.14, "asymmetry": 0.0, "isotope": "49Ti", "quadrupole_coupling_size_MHz": 0.816, "highest_NQR_line_MHz": 0.175}, "Ti2": {"Vzz_1e21_V_per_m2": 0.0}, "Ni1": {"Vzz_1e21_V_per_m2": 2.31, "asymmetry": 0.0, "isotope": "61Ni", "quadrupole_coupling_size_MHz": 9.05, "highest_NQR_line_MHz": 4.52}, "Ni2": {"Vzz_1e21_V_per_m2": -3.56, "asymmetry": 0.04, "isotope": "61Ni", "quadrupole_coupling_size_MHz": 14.0, "highest_NQR_line_MHz": 6.98}, "Ni3": {"Vzz_1e21_V_per_m2": -3.89, "asymmetry": 0.0, "isotope": "61Ni", "quadrupole_coupling_size_MHz": 15.2, "highest_NQR_line_MHz": 7.62}, "Ni4": {"Vzz_1e21_V_per_m2": -3.61, "asymmetry": 0.0, "isotope": "61Ni", "quadrupole_coupling_size_MHz": 14.1, "highest_NQR_line_MHz": 7.07}, "Ni5": {"Vzz_1e21_V_per_m2": -1.95, "asymmetry": 0.34, "isotope": "61Ni", "quadrupole_coupling_size_MHz": 7.64, "highest_NQR_line_MHz": 3.9}, "Ni6": {"Vzz_1e21_V_per_m2": -3.13, "asymmetry": 0.02, "isotope": "61Ni", "quadrupole_coupling_size_MHz": 12.3, "highest_NQR_line_MHz": 6.14}, "Zn": {"Vzz_1e21_V_per_m2": 0.25, "asymmetry": 0.0, "Vzz_axis": "along c", "isotope": "67Zn", "quadrupole_coupling_size_MHz": 0.735, "highest_NQR_line_MHz": 0.22}}}, "structure": {"cell": {"a": 3.567, "c": 17.76}, "sites": [["Ti", "2g", 0, 0, 0.1958], ["Ti", "2g", 0, 0, 0.3989], ["Ni", "1c", 0.5, 0.5, 0], ["Ni", "2e", 0, 0.5, 0.5], ["Ni", "2h", 0.5, 0.5, 0.1993], ["Ni", "2h", 0.5, 0.5, 0.3999], ["Ni", "4i", 0, 0.5, 0.0984], ["Ni", "4i", 0, 0.5, 0.2994], ["Zn", "1a", 0, 0, 0]], "relaxed_in": "r²SCAN", "starting_structure": "a calculated one from the Alexandria database"}, "ground_state": {"method": "r²SCAN", "program": "our DFT code", "energy_above_hull_meV_per_atom": 1, "magnetic_order": "ferromagnetic", "kind_of_order_is_decided_in_this_method": false}, "notes_on_the_results": {"notes": ["At Zn, a coarser mesh of k-points changes the gradient by 19%.", "At Ti2, Vzz is under 0.005 in size, and is counted as zero.", "The gradient at Ni1, Ni2, Ni3, Ni4, Ni5 and Ni6 is less sure than the known error says. In our repeats of gradients over 0.3 × 10²¹ V/m² that passed our other checks, our DFT code's and VASP's sizes differed by over a quarter at 17 of 48 sites of Ni and 12 of 44 of Ir, against 4% of all others.", "At Ti1, Ni1, Ni2, Ni3, Ni4, Ni5 and Ni6, a coarser mesh of k-points may change the gradient by up to a quarter, or by 0.04 × 10²¹ V/m² where it is small.", "The remaining notes are on the crystal's structure and ground state.", "The magnetic order is undecided, since the lowest states are too close to rank with confidence."]}, "run_times": {"this_property": ["Our DFT code, r²SCAN single point with electric field gradients, 2 runs (20 atoms, spin-polarised): 78 s (392 k-points) and 2.1 min (900 k-points) on 16 vCPUs (Intel Xeon)."]}}